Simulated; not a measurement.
{"formula": "LaNi2PN", "space_group": "Cmcm", "property": "orbital make-up of the electronic states", "method": {"name": "r²SCAN, with Löwdin's projections of the states", "program": "our DFT code", "known_error": "In our tests on 61 crystals, our DFT code and VASP agreed within 0.05 eV on a centre and 1 point on a share nine times in ten, but another choice of orbitals often changes a share by 10 to 60% of itself, and typically moves a centre by 0.1 eV, or by 0.3 for an early metal's d and 0.7 for a metal's p."}, "notes": ["Our DFT code projects the states on free atoms' orbitals, made orthogonal by Löwdin's method, and our own script averages over energy, so counts and shares are approximate.", "A shell's centre is the mean energy of the middle 80% of its filled states, over all its element's atoms, and its marks are the means around their 10% and 90% points. Its count includes its share of the bonds, so a formally empty shell has one too.", "What a shell has below the lowest energy that is counted, as in the 2s bands of N, O and F, is left out, so its count can be short.", "Energies are from the Fermi level, and states are counted down to −12 eV. A shell may have gaps between its marks, so its centre is a mean and needn't be a level. Weight in a distant band can pull a mark far out, and the centre too.", "Densities of states are of both spins, and are converged to about 5%, except beside narrow peaks and in dips. Those at the Fermi level are averaged over about 0.1 eV, so beside a steep edge they take in its tail.", "The rest of the states lies in shells that aren't named, such as most elements' outer s, or in no orbital, as between the atoms. Most metals' empty p shells aren't projected on, so their neighbours' counts and shares take in part of that weight.", "The d shell of La is wide enough to take in part of the neighbours' states, so its weight in the filled states and at the Fermi level can be too high.", "The f shell of La is empty in the free atom, so its count is mixed in from other states, and its weight in the filled states and at the Fermi level depends much on the projection."], "structure": {"cell": {"a": 3.637, "b": 11.182, "c": 6.744}, "sites": [["La", "4c", 0, 0.4589, 0.25], ["Ni", "8f", 0, 0.1762, 0.0563], ["P", "4c", 0, 0.7306, 0.25], ["N", "4a", 0, 0, 0]], "relaxed_in": "r²SCAN", "starting_structure": "a calculated one from the Alexandria database"}, "values": {"filled_shells": {"La 5d": {"electrons_per_atom": 1.8, "centre_eV": -2.98, "lower_mark_eV": -6.5, "upper_mark_eV": -0.7}, "La 4f": {"electrons_per_atom": 0.3, "centre_eV": -1.8, "lower_mark_eV": -4.7, "upper_mark_eV": -0.2}, "Ni 3d": {"electrons_per_atom": 8.8, "centre_eV": -2.22, "lower_mark_eV": -4.3, "upper_mark_eV": -0.7}, "P 3p": {"electrons_per_atom": 3.7, "centre_eV": -4.71, "lower_mark_eV": -6.6, "upper_mark_eV": -1.7}, "N 2p": {"electrons_per_atom": 4.0, "centre_eV": -2.92, "lower_mark_eV": -4.7, "upper_mark_eV": -0.5}}, "states_at_the_fermi_level_per_eV_per_atom": 0.62, "mean_states_per_eV_per_atom_in_ranges_from_the_fermi_level": {"−1.5 to 0 eV": 0.9, "−0.3 to 0 eV": 0.65, "0 to 0.3 eV": 0.56, "0 to 1.5 eV": 0.39}, "shares_at_the_fermi_level_percent": {"Ni 3d": 54, "N 2p": 17, "P 3p": 14, "La 5d": 5, "La 4f": 4, "the rest": 6}, "states_at_the_fermi_level_per_eV_per_atom_of_its_element": {"La 5d": 0.17, "La 4f": 0.11, "Ni 3d": 0.84, "P 3p": 0.45, "N 2p": 0.53}}, "ground_state": {"method": "r²SCAN", "program": "our DFT code", "energy_above_hull_meV_per_atom": 101, "magnetic_order": "none"}, "notes_on_the_results": {"notes": ["Within 1.5 eV of the Fermi level the density of states, per eV and atom and averaged over about 0.1 eV, is highest (1.48) at the lower end of that range. Within 1.5 eV of the Fermi level it is lowest (0.13) at the upper end of that range."]}, "run_times": {"this_property": ["Our DFT code, r²SCAN single point with density of states (10 atoms, 600 k-points, 3,610-point k-mesh for the density of states): 33 s on 16 vCPUs (AMD EPYC)."]}}